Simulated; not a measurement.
{"formula": "CuAu5Zn6", "space_group": "Immm", "property": "Mössbauer parameters", "of": {"nucleus": "197Au"}, "method": {"name": "r²SCAN", "program": "dft", "known_error": "Those of linear gold(I) were 11 to 38% too small, and those of square-planar gold(III) up to 1.9 mm/s off, most of all where the measured one is near zero."}, "notes": ["Spin–orbit coupling is left out, which can move the gradients at and beside Au. In our tests it moved some heavy elements' by next to nothing, and Bi's in Bi₂Se₃ by over half."], "caution": "Some of these results are doubtful; see the notes after them.", "structure": {"cell": {"a": 4.317, "b": 6.487, "c": 12.985}, "sites": [["Cu", "2a", 0, 0, 0], ["Au", "2d", 0.5, 0, 0.5], ["Au", "4i", 0, 0, 0.33], ["Au", "4j", 0.5, 0, 0.1628], ["Zn", "4h", 0, 0.2558, 0.5], ["Zn", "8l", 0, 0.2456, 0.1619]], "relaxed_in": "r²SCAN", "starting_structure": "a calculated one from the Alexandria database"}, "values": {"sites": {"Au1": {"isomer_shift_mm_per_s": null, "quadrupole_splitting_mm_per_s": 0.2, "Vzz_1e21_V_per_m2": 1.75, "asymmetry": 0.57, "Vzz_axis": "along a"}, "Au2": {"isomer_shift_mm_per_s": null, "quadrupole_splitting_mm_per_s": 0.45, "Vzz_1e21_V_per_m2": 4.26, "asymmetry": 0.01, "Vzz_axis": "along b"}, "Au3": {"isomer_shift_mm_per_s": null, "quadrupole_splitting_mm_per_s": 0.52, "Vzz_1e21_V_per_m2": 4.79, "asymmetry": 0.37, "Vzz_axis": "along b"}}}, "ground_state": {"method": "r²SCAN", "program": "dft", "energy_above_hull_meV_per_atom": 19, "magnetic_order": "none"}, "notes_on_the_results": {"notes": ["The parameters are for atoms at rest. Velocities are for the γ ray of 77.3 keV. The splitting has the sign of eQVzz, for the ground level's tabulated quadrupole moment Q of +547 mb (Stone, IAEA, INDC(NDS)-0833, 2021). A site's number counts its element's sites in the structure's order.", "At Au1 the isomer shift comes out as +2.26 mm/s.", "At Au1, a coarser mesh of k-points changes the quadrupole splitting by 0.05 mm/s.", "At Au2 the isomer shift comes out as +1.75 mm/s.", "At Au2, a coarser mesh of k-points changes the quadrupole splitting by 0.02 mm/s.", "At Au3 the isomer shift comes out as +2.28 mm/s.", "At Au3, a coarser mesh of k-points changes the quadrupole splitting by 0.03 mm/s.", "By Löwdin's projections in the DFT code, Au1's d orbitals hold 9.78 electrons, and dxy + dx²−y² − (dxz + dyz)/2 − dz² is −0.01, with z along the axis of Vzz; Au2's d orbitals hold 9.79 electrons, and dxy + dx²−y² − (dxz + dyz)/2 − dz² is 0.00, with z along the axis of Vzz; Au3's d orbitals hold 9.78 electrons, and dxy + dx²−y² − (dxz + dyz)/2 − dz² is −0.01, with z along the axis of Vzz. These counts move charge from anions to cations, so they compare only between sites with like neighbours, and to about 0.03 electron. A positive imbalance makes Vzz more positive, but uneven p orbitals, which aren't counted, often outweigh it.", "The isomer shift is against a source in Pt, from the density at the nucleus by a straight line that is fitted to the measured shifts of 12 sites. It misses those by nearly a fifth of their range, so the shift isn't given as a value."]}, "run_times": {"this_property": ["r²SCAN single point with electric field gradients (12 atoms, 1,024 k-points): 41 s on 4 vCPUs (Intel Xeon).", "r²SCAN single point with electric field gradients on a coarser k-mesh as a check (12 atoms, 480 k-points): 40 s on 4 vCPUs (Intel Xeon).", "r²SCAN single point (12 atoms, 480 k-points): 49 s on 4 vCPUs (AMD EPYC).", "Together these used 8.7 vCPU-minutes."]}}